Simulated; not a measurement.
{"material": "amorphous Dy₀.₆Al₀.₄O₁.₅ on 4H-SiC", "family": "amorphous insulators on GaN and silicon carbide", "design": {"channel": "4H-SiC", "host": "Dy", "guest": "Al", "share": 0.4, "nitrogen": 0}, "what": "one periodic stack of amorphous Dy₀.₆Al₀.₄O₁.₅ and 4H-SiC(0001), with two interfaces", "formula": "Al16Dy24C120H24O72Si120", "method": "Quenched from the melt with the learned potential PET-MAD, and partly relaxed in r²SCAN (our DFT code) with the channel's inner planes held. The barriers use this stack's line-up, HSE06 edges for the channel, and dielectric-dependent PBE0 edges for the vibrating glass. The channel is two mirrored halves, whose backs are capped with hydrogen and face each other across a gap.", "check_against_measurements": {"summary": "Barriers for holes were compared with 18 photoemission values from three groups, mostly of simple oxides on GaN. A change of insulator within one group's values was 0.63 eV off, against 1.03 eV for predicting no change, but among the metal oxides alone it was hardly better than predicting no change. Barriers for electrons failed the same check (1.6 eV off, no better than no change), and oxynitrides, the interface's own dipole and the other properties are unchecked.", "properties": {"barrier for holes": {"bar": "missed, with an error in a change of 0.63 eV, where 0.5 was allowed and predicting no change gives 1.03", "least_change_taken_as_resolved": "0.65 eV"}}, "failed": {"barrier for electrons": "an error in a change of 1.63 eV, against a bar of 0.50 and 1.60 for predicting no change"}}, "known_limit": "Against 12 measured cases on GaN and SiC, ten of this method's conduction edges were within about 0.8 eV, as often high as low. MgO's was about 3 eV too low, and that of an oxide of Al and Ti 1.5 eV too high. So a change in the barrier for electrons between insulators was no better than predicting none. Where our DFT code holds a lanthanide's 4f shell in the core, it uses pslibrary's PAW files with an added f projector. That projector was set by agreement with VASP, so a repeat in VASP isn't wholly independent.", "caveats": ["The learned potential treated Dy as Y. DFT has Dy with its 4f shell in the core, so the edges leave out any 4f levels.", "By our own rule, a cell is partly crystallised if its cations' strongest Bragg peak is over half a perfect crystal's. Glassy ones have 0.15 to 0.4 of it, and some lie between.", "The hybrid's gaps of these glasses can miss those of real films by about 2 eV either way. Silica's is 9.9 eV against a measured 8.9 (Afanas'ev and Stesmans, 2000), and MgO's barriers on GaN are 2.3 eV for holes and 0.1 for electrons, against a measured 1.2 and 2.8 (Supardan and colleagues, 2019)."], "quench_ps": 13.8, "partly_crystallised": false, "strongest_bragg_peak_of_the_cations": 0.312, "barriers_ev": {"electrons": 0.669, "holes": 2.452}, "r2scan_gap_at_one_k_point_ev": 2.921, "largest_force_left_ev_angstrom": 0.139, "structure_from_learned_potential": {"lattice_angstrom": [[9.228, 5.328, 0.0], [-9.228, 5.328, 0.0], [0.0, 0.0, 45.148]], "sites_fractional": [["Si", 0.0007, 0.5125, 0.608], ["Si", 0.1749, 0.841, 0.6054], ["Si", 0.9983, 0.0018, 0.6071], ["Si", 0.1653, 0.3319, 0.6079], ["Si", 0.3334, 0.6717, 0.6063], ["Si", 0.3423, 0.1756, 0.6074], ["Si", 0.5007, 0.509, 0.6076], ["Si", 0.6724, 0.8487, 0.6079], ["Si", 0.5008, 0.0048, 0.6052], ["Si", 0.6671, 0.3397, 0.6072], ["Si", 0.8293, 0.6678, 0.6072], ["Si", 0.8325, 0.1766, 0.6079], ["C", 0.1687, 0.6721, 0.5923], ["C", 0.3371, 0.0082, 0.592], ["C", 0.1686, 0.167, 0.594], ["C", 0.3315, 0.5023, 0.594], ["C", 0.5018, 0.8373, 0.5928], ["C", 0.5028, 0.3429, 0.5931], ["C", 0.6675, 0.6762, 0.5939], ["C", 0.8376, 0.0104, 0.593], ["C", 0.6662, 0.1723, 0.5927], ["C", 0.8323, 0.5045, 0.5929], ["C", 0.0006, 0.8347, 0.5942], ["C", 0.0017, 0.3414, 0.5948], ["Si", 0.1667, 0.667, 0.5509], ["Si", 0.3341, 0.0017, 0.5507], ["Si", 0.1669, 0.1665, 0.5516], ["Si", 0.3328, 0.5001, 0.5516], ["Si", 0.5005, 0.8337, 0.5511], ["Si", 0.5005, 0.335, 0.5513], ["Si", 0.6667, 0.6683, 0.5516], ["Si", 0.8341, 0.002, 0.5513], ["Si", 0.6667, 0.1677, 0.5511], ["Si", 0.833, 0.5006, 0.5513], ["Si", 0.9998, 0.8331, 0.5515], ["Si", 0.0002, 0.3347, 0.552], ["C", 0.1667, 0.5, 0.5374], ["C", 0.3333, 0.8333, 0.5374], ["C", 0.1667, 1.0, 0.5374], ["C", 0.3333, 0.3333, 0.5374], ["C", 0.5, 0.6667, 0.5374], ["C", 0.5, 0.1667, 0.5374], ["C", 0.6667, 0.5, 0.5374], ["C", 0.8333, 0.8333, 0.5374], ["C", 0.6667, 1.0, 0.5374], ["C", 0.8333, 0.3333, 0.5374], ["C", 0.0, 0.6667, 0.5374], ["C", 0.0, 0.1667, 0.5374], ["Si", 0.1667, 0.5, 0.4954], ["Si", 0.3333, 0.8333, 0.4954], ["Si", 0.1667, 1.0, 0.4954], ["Si", 0.3333, 0.3333, 0.4954], ["Si", 0.5, 0.6667, 0.4954], ["Si", 0.5, 0.1667, 0.4954], ["Si", 0.6667, 0.5, 0.4954], ["Si", 0.8333, 0.8333, 0.4954], ["Si", 0.6667, 1.0, 0.4954], ["Si", 0.8333, 0.3333, 0.4954], ["Si", 0.0, 0.6667, 0.4954], ["Si", 0.0, 0.1667, 0.4954], ["C", 0.1667, 0.6667, 0.4815], ["C", 0.3333, 0.0, 0.4815], ["C", 0.1667, 0.1667, 0.4815], ["C", 0.3333, 0.5, 0.4815], ["C", 0.5, 0.8333, 0.4815], ["C", 0.5, 0.3333, 0.4815], ["C", 0.6667, 0.6667, 0.4815], ["C", 0.8333, 0.0, 0.4815], ["C", 0.6667, 0.1667, 0.4815], ["C", 0.8333, 0.5, 0.4815], ["C", 0.0, 0.8333, 0.4815], ["C", 0.0, 0.3333, 0.4815], ["Si", 0.1667, 0.6667, 0.4397], ["Si", 0.3333, 0.0, 0.4397], ["Si", 0.1667, 0.1667, 0.4397], ["Si", 0.3333, 0.5, 0.4397], ["Si", 0.5, 0.8333, 0.4397], ["Si", 0.5, 0.3333, 0.4397], ["Si", 0.6667, 0.6667, 0.4397], ["Si", 0.8333, 0.0, 0.4397], ["Si", 0.6667, 0.1667, 0.4397], ["Si", 0.8333, 0.5, 0.4397], ["Si", 0.0, 0.8333, 0.4397], ["Si", 0.0, 0.3333, 0.4397], ["C", 1.0, 0.5, 0.4259], ["C", 0.1667, 0.8333, 0.4259], ["C", 0.0, 0.0, 0.4259], ["C", 0.1667, 0.3333, 0.4259], ["C", 0.3333, 0.6667, 0.4259], ["C", 0.3333, 0.1667, 0.4259], ["C", 0.5, 0.5, 0.4259], ["C", 0.6667, 0.8333, 0.4259], ["C", 0.5, 1.0, 0.4259], ["C", 0.6667, 0.3333, 0.4259], ["C", 0.8333, 0.6667, 0.4259], ["C", 0.8333, 0.1667, 0.4259], ["Si", 1.0, 0.5, 0.3839], ["Si", 0.1667, 0.8333, 0.3839], ["Si", 0.0, 0.0, 0.3839], ["Si", 0.1667, 0.3333, 0.3839], ["Si", 0.3333, 0.6667, 0.3839], ["Si", 0.3333, 0.1667, 0.3839], ["Si", 0.5, 0.5, 0.3839], ["Si", 0.6667, 0.8333, 0.3839], ["Si", 0.5, 1.0, 0.3839], ["Si", 0.6667, 0.3333, 0.3839], ["Si", 0.8333, 0.6667, 0.3839], ["Si", 0.8333, 0.1667, 0.3839], ["C", 0.1667, 0.6667, 0.3699], ["C", 0.3333, 0.0, 0.3699], ["C", 0.1667, 0.1667, 0.3699], ["C", 0.3333, 0.5, 0.3699], ["C", 0.5, 0.8333, 0.3699], ["C", 0.5, 0.3333, 0.3699], ["C", 0.6667, 0.6667, 0.3699], ["C", 0.8333, 0.0, 0.3699], ["C", 0.6667, 0.1667, 0.3699], ["C", 0.8333, 0.5, 0.3699], ["C", 0.0, 0.8333, 0.3699], ["C", 0.0, 0.3333, 0.3699], ["H", 0.1667, 0.6667, 0.3462], ["H", 0.3333, 0.0, 0.3462], ["H", 0.1667, 0.1667, 0.3462], ["H", 0.3333, 0.5, 0.3462], ["H", 0.5, 0.8333, 0.3462], ["H", 0.5, 0.3333, 0.3462], ["H", 0.6667, 0.6667, 0.3462], ["H", 0.8333, 0.0, 0.3462], ["H", 0.6667, 0.1667, 0.3462], ["H", 0.8333, 0.5, 0.3462], ["H", 0.0, 0.8333, 0.3462], ["H", 0.0, 0.3333, 0.3462], ["Si", 0.0016, 0.5045, 0.9998], ["Si", 0.1613, 0.8389, 0.9988], ["Si", 0.0017, 0.0069, 0.9993], ["Si", 0.1633, 0.3363, 0.0006], ["Si", 0.3332, 0.6695, 1.0], ["Si", 0.3356, 0.1702, 0.9996], ["Si", 0.4968, 0.504, 0.0003], ["Si", 0.6723, 0.8374, 0.9983], ["Si", 0.4981, 0.0006, 0.9986], ["Si", 0.6656, 0.3379, 0.9996], ["Si", 0.8272, 0.6634, 0.0011], ["Si", 0.8306, 0.1692, 0.9999], ["C", 0.1668, 0.6728, 0.0132], ["C", 0.3314, 0.0017, 0.0131], ["C", 0.1682, 0.1703, 0.0137], ["C", 0.3305, 0.5019, 0.0139], ["C", 0.5027, 0.8357, 0.0127], ["C", 0.4996, 0.3372, 0.0137], ["C", 0.6641, 0.6685, 0.0144], ["C", 0.8351, 0.0041, 0.0133], ["C", 0.6636, 0.1694, 0.0132], ["C", 0.8336, 0.5004, 0.014], ["C", 0.9949, 0.8357, 0.0131], ["C", 0.9985, 0.3367, 0.0141], ["Si", 0.1668, 0.6681, 0.0554], ["Si", 0.333, 0.0001, 0.0553], ["Si", 0.1668, 0.167, 0.0557], ["Si", 0.333, 0.5004, 0.0558], ["Si", 0.5008, 0.8339, 0.0551], ["Si", 0.5, 0.3338, 0.0557], ["Si", 0.6661, 0.6672, 0.0559], ["Si", 0.8335, 0.0004, 0.0554], ["Si", 0.6659, 0.1671, 0.0553], ["Si", 0.8333, 0.4996, 0.0559], ["Si", 0.9991, 0.834, 0.0555], ["Si", 0.9997, 0.334, 0.0558], ["C", 0.1667, 0.5, 0.0696], ["C", 0.3333, 0.8333, 0.0696], ["C", 0.1667, 1.0, 0.0696], ["C", 0.3333, 0.3333, 0.0696], ["C", 0.5, 0.6667, 0.0696], ["C", 0.5, 0.1667, 0.0696], ["C", 0.6667, 0.5, 0.0696], ["C", 0.8333, 0.8333, 0.0696], ["C", 0.6667, 1.0, 0.0696], ["C", 0.8333, 0.3333, 0.0696], ["C", 0.0, 0.6667, 0.0696], ["C", 0.0, 0.1667, 0.0696], ["Si", 0.1667, 0.5, 0.1115], ["Si", 0.3333, 0.8333, 0.1115], ["Si", 0.1667, 1.0, 0.1115], ["Si", 0.3333, 0.3333, 0.1115], ["Si", 0.5, 0.6667, 0.1115], ["Si", 0.5, 0.1667, 0.1115], ["Si", 0.6667, 0.5, 0.1115], ["Si", 0.8333, 0.8333, 0.1115], ["Si", 0.6667, 1.0, 0.1115], ["Si", 0.8333, 0.3333, 0.1115], ["Si", 0.0, 0.6667, 0.1115], ["Si", 0.0, 0.1667, 0.1115], ["C", 0.1667, 0.6667, 0.1255], ["C", 0.3333, 0.0, 0.1255], ["C", 0.1667, 0.1667, 0.1255], ["C", 0.3333, 0.5, 0.1255], ["C", 0.5, 0.8333, 0.1255], ["C", 0.5, 0.3333, 0.1255], ["C", 0.6667, 0.6667, 0.1255], ["C", 0.8333, 0.0, 0.1255], ["C", 0.6667, 0.1667, 0.1255], ["C", 0.8333, 0.5, 0.1255], ["C", 0.0, 0.8333, 0.1255], ["C", 0.0, 0.3333, 0.1255], ["Si", 0.1667, 0.6667, 0.1673], ["Si", 0.3333, 0.0, 0.1673], ["Si", 0.1667, 0.1667, 0.1673], ["Si", 0.3333, 0.5, 0.1673], ["Si", 0.5, 0.8333, 0.1673], ["Si", 0.5, 0.3333, 0.1673], ["Si", 0.6667, 0.6667, 0.1673], ["Si", 0.8333, 0.0, 0.1673], ["Si", 0.6667, 0.1667, 0.1673], ["Si", 0.8333, 0.5, 0.1673], ["Si", 0.0, 0.8333, 0.1673], ["Si", 0.0, 0.3333, 0.1673], ["C", 1.0, 0.5, 0.1811], ["C", 0.1667, 0.8333, 0.1811], ["C", 0.0, 0.0, 0.1811], ["C", 0.1667, 0.3333, 0.1811], ["C", 0.3333, 0.6667, 0.1811], ["C", 0.3333, 0.1667, 0.1811], ["C", 0.5, 0.5, 0.1811], ["C", 0.6667, 0.8333, 0.1811], ["C", 0.5, 1.0, 0.1811], ["C", 0.6667, 0.3333, 0.1811], ["C", 0.8333, 0.6667, 0.1811], ["C", 0.8333, 0.1667, 0.1811], ["Si", 1.0, 0.5, 0.2231], ["Si", 0.1667, 0.8333, 0.2231], ["Si", 0.0, 0.0, 0.2231], ["Si", 0.1667, 0.3333, 0.2231], ["Si", 0.3333, 0.6667, 0.2231], ["Si", 0.3333, 0.1667, 0.2231], ["Si", 0.5, 0.5, 0.2231], ["Si", 0.6667, 0.8333, 0.2231], ["Si", 0.5, 1.0, 0.2231], ["Si", 0.6667, 0.3333, 0.2231], ["Si", 0.8333, 0.6667, 0.2231], ["Si", 0.8333, 0.1667, 0.2231], ["C", 0.1667, 0.6667, 0.237], ["C", 0.3333, 0.0, 0.237], ["C", 0.1667, 0.1667, 0.237], ["C", 0.3333, 0.5, 0.237], ["C", 0.5, 0.8333, 0.237], ["C", 0.5, 0.3333, 0.237], ["C", 0.6667, 0.6667, 0.237], ["C", 0.8333, 0.0, 0.237], ["C", 0.6667, 0.1667, 0.237], ["C", 0.8333, 0.5, 0.237], ["C", 0.0, 0.8333, 0.237], ["C", 0.0, 0.3333, 0.237], ["H", 0.1667, 0.6667, 0.2607], ["H", 0.3333, 0.0, 0.2607], ["H", 0.1667, 0.1667, 0.2607], ["H", 0.3333, 0.5, 0.2607], ["H", 0.5, 0.8333, 0.2607], ["H", 0.5, 0.3333, 0.2607], ["H", 0.6667, 0.6667, 0.2607], ["H", 0.8333, 0.0, 0.2607], ["H", 0.6667, 0.1667, 0.2607], ["H", 0.8333, 0.5, 0.2607], ["H", 0.0, 0.8333, 0.2607], ["H", 0.0, 0.3333, 0.2607], ["O", 0.3789, 0.7868, 0.9097], ["O", 0.5351, 0.3636, 0.9101], ["O", 0.8123, 0.1831, 0.6437], ["Dy", 0.5101, 0.7084, 0.9313], ["O", 0.7165, 0.7499, 0.6878], ["O", 0.5239, 0.0871, 0.8815], ["O", 0.332, 0.176, 0.9626], ["Dy", 0.788, 0.1242, 0.7349], ["O", 0.1091, 0.9897, 0.8036], ["O", 0.5994, 0.5812, 0.8444], ["O", 0.7273, 0.3508, 0.8548], ["O", 0.7497, 0.2291, 0.7937], ["Dy", 0.0088, 0.9427, 0.7533], ["O", 0.0883, 0.5175, 0.8942], ["O", 0.1416, 0.8404, 0.9626], ["O", 0.6406, 0.8572, 0.7401], ["O", 0.8146, 0.6633, 0.6442], ["O", 0.9946, 0.538, 0.6433], ["O", 0.5031, 0.5232, 0.6442], ["Dy", 0.6787, 0.6898, 0.7957], ["O", 0.0226, 0.0246, 0.9618], ["Dy", 0.5474, 0.1642, 0.9303], ["Al", 0.0377, 0.643, 0.88], ["O", 0.6928, 0.8878, 0.6436], ["O", 0.3787, 0.1734, 0.6989], ["Dy", 0.7257, 0.5326, 0.879], ["Al", 0.5788, 0.7705, 0.7066], ["O", 0.7687, 0.2581, 0.9097], ["O", 0.7046, 0.4853, 0.7975], ["Al", 0.709, 0.1987, 0.8737], ["Al", 0.5204, 0.8576, 0.7658], ["O", 0.3371, 0.7363, 0.7594], ["Dy", 0.8712, 0.4475, 0.8162], ["O", 0.6806, 0.6431, 0.9169], ["Al", 0.6547, 0.5841, 0.6683], ["O", 0.606, 0.821, 0.8769], ["Dy", 0.2833, 0.493, 0.6755], ["O", 0.3244, 0.317, 0.8556], ["Al", 0.1835, 0.1869, 0.9485], ["O", 0.9166, 0.0801, 0.7659], ["O", 0.6223, 0.1633, 0.6883], ["Dy", 0.3928, 0.8711, 0.8665], ["Dy", 0.0395, 0.8883, 0.8468], ["O", 0.493, 0.0016, 0.9628], ["Dy", 0.4723, 0.3666, 0.8162], ["O", 0.9337, 0.6114, 0.7079], ["Dy", 0.1835, 0.1466, 0.6757], ["O", 0.5723, 0.3024, 0.7499], ["O", 0.3663, 0.1866, 0.6436], ["Dy", 0.7983, 0.5049, 0.7482], ["O", 0.1053, 0.4923, 0.6941], ["O", 0.8282, 0.1734, 0.9643], ["O", 0.5556, 0.0375, 0.7574], ["Al", 0.8467, 0.9253, 0.6731], ["O", 0.168, 0.3136, 0.6438], ["O", 0.4, 0.5284, 0.8933], ["O", 0.7981, 0.1062, 0.8581], ["Dy", 0.0207, 0.7631, 0.6736], ["Al", 0.5842, 0.1949, 0.7779], ["Al", 0.7877, 0.9346, 0.8671], ["O", 0.5057, 0.8712, 0.6879], ["O", 0.8335, 0.7325, 0.7611], ["Al", 0.6406, 0.5018, 0.9448], ["O", 0.2408, 0.8197, 0.6952], ["O", 0.8031, 0.0461, 0.691], ["O", 0.9279, 0.6425, 0.9087], ["O", 0.8333, 0.8893, 0.8315], ["Dy", 0.1842, 0.4264, 0.8628], ["O", 0.1533, 0.3234, 0.9638], ["Dy", 0.8096, 0.0648, 0.8077], ["O", 0.4957, 0.9928, 0.6418], ["Al", 0.2672, 0.9863, 0.7939], ["O", 0.0044, 0.9437, 0.6983], ["O", 0.4588, 0.493, 0.7803], ["O", 0.9885, 0.9873, 0.644], ["Dy", 0.1872, 0.7058, 0.9356], ["Al", 0.658, 0.036, 0.6663], ["Dy", 0.8731, 0.3822, 0.6799], ["O", 0.2049, 0.2376, 0.9113], ["O", 0.1745, 0.8257, 0.8789], ["Al", 0.4987, 0.6457, 0.8632], ["O", 0.2347, 0.962, 0.7548], ["Al", 0.5299, 0.2579, 0.6727], ["O", 0.9204, 0.921, 0.8873], ["Dy", 0.1335, 0.6287, 0.7297], ["O", 0.2027, 0.8505, 0.6414], ["O", 0.0729, 0.4402, 0.8257], ["Dy", 0.901, 0.8175, 0.9325], ["Dy", 0.4333, 0.3906, 0.7307], ["O", 0.6009, 0.8612, 0.7996], ["O", 0.2691, 0.8553, 0.8182], ["O", 0.434, 0.1502, 0.801], ["Dy", 0.9647, 0.3307, 0.9346], ["O", 0.6656, 0.3441, 0.6433], ["O", 0.9371, 0.6427, 0.8483], ["Dy", 0.4047, 0.0134, 0.7207], ["O", 0.0126, 0.5093, 0.9631], ["O", 0.232, 0.3102, 0.7067], ["Al", 0.3731, 0.3472, 0.8943], ["O", 0.69, 0.8363, 0.9622], ["O", 0.6084, 0.4364, 0.6922], ["Al", 0.3501, 0.8359, 0.6626], ["O", 0.8589, 0.3466, 0.7286], ["O", 0.4522, 0.588, 0.7092], ["O", 0.3309, 0.6629, 0.9636], ["O", 0.0192, 0.5755, 0.7746], ["O", 0.332, 0.6812, 0.6429], ["O", 0.4991, 0.5111, 0.9635], ["Dy", 0.2271, 0.6465, 0.8019], ["O", 0.8057, 0.6401, 0.9652], ["O", 0.656, 0.3531, 0.9626], ["O", 0.3517, 0.6422, 0.844]]}, "structure_after_r2scan": {"lattice_angstrom": [[9.228, 5.328, 0.0], [-9.228, 5.328, 0.0], [0.0, 0.0, 45.148]], "sites_fractional": [["Si", 0.0016, 0.5067, 0.6085], ["Si", 0.1756, 0.8368, 0.6059], ["Si", 0.9991, 0.9977, 0.607], ["Si", 0.166, 0.3266, 0.6083], ["Si", 0.3338, 0.666, 0.6065], ["Si", 0.3437, 0.1712, 0.6074], ["Si", 0.5019, 0.5039, 0.6076], ["Si", 0.6731, 0.843, 0.6077], ["Si", 0.5013, 0.9991, 0.6054], ["Si", 0.6685, 0.3351, 0.6073], ["Si", 0.8313, 0.6633, 0.6071], ["Si", 0.8334, 0.1712, 0.6078], ["C", 0.169, 0.6678, 0.5927], ["C", 0.3379, 0.0037, 0.5923], ["C", 0.1697, 0.1632, 0.594], ["C", 0.3324, 0.4978, 0.5942], ["C", 0.5022, 0.8325, 0.5929], ["C", 0.5041, 0.3388, 0.5931], ["C", 0.6688, 0.6717, 0.594], ["C", 0.8378, 0.006, 0.5929], ["C", 0.6667, 0.1676, 0.593], ["C", 0.834, 0.5002, 0.5931], ["C", 0.0018, 0.8311, 0.5943], ["C", 0.0025, 0.3369, 0.5951], ["Si", 0.1667, 0.6663, 0.5512], ["Si", 0.3342, 0.0009, 0.5509], ["Si", 0.1672, 0.1658, 0.5517], ["Si", 0.3328, 0.4993, 0.5517], ["Si", 0.5006, 0.8329, 0.5512], ["Si", 0.5007, 0.3344, 0.5514], ["Si", 0.6669, 0.6676, 0.5516], ["Si", 0.8342, 0.0014, 0.5513], ["Si", 0.6666, 0.1669, 0.5513], ["Si", 0.8333, 0.4998, 0.5514], ["Si", 0.0001, 0.8325, 0.5516], ["Si", 0.0004, 0.3341, 0.5522], ["C", 0.1667, 0.5, 0.5374], ["C", 0.3333, 0.8333, 0.5374], ["C", 0.1667, 1.0, 0.5374], ["C", 0.3333, 0.3333, 0.5374], ["C", 0.5, 0.6667, 0.5374], ["C", 0.5, 0.1667, 0.5374], ["C", 0.6667, 0.5, 0.5374], ["C", 0.8333, 0.8333, 0.5374], ["C", 0.6667, 1.0, 0.5374], ["C", 0.8333, 0.3333, 0.5374], ["C", 0.0, 0.6667, 0.5374], ["C", 0.0, 0.1667, 0.5374], ["Si", 0.1667, 0.5, 0.4954], ["Si", 0.3333, 0.8333, 0.4954], ["Si", 0.1667, 1.0, 0.4954], ["Si", 0.3333, 0.3333, 0.4954], ["Si", 0.5, 0.6667, 0.4954], ["Si", 0.5, 0.1667, 0.4954], ["Si", 0.6667, 0.5, 0.4954], ["Si", 0.8333, 0.8333, 0.4954], ["Si", 0.6667, 1.0, 0.4954], ["Si", 0.8333, 0.3333, 0.4954], ["Si", 0.0, 0.6667, 0.4954], ["Si", 0.0, 0.1667, 0.4954], ["C", 0.1667, 0.6667, 0.4815], ["C", 0.3333, 0.0, 0.4815], ["C", 0.1667, 0.1667, 0.4815], ["C", 0.3333, 0.5, 0.4815], ["C", 0.5, 0.8333, 0.4815], ["C", 0.5, 0.3333, 0.4815], ["C", 0.6667, 0.6667, 0.4815], ["C", 0.8333, 0.0, 0.4815], ["C", 0.6667, 0.1667, 0.4815], ["C", 0.8333, 0.5, 0.4815], ["C", 0.0, 0.8333, 0.4815], ["C", 0.0, 0.3333, 0.4815], ["Si", 0.1667, 0.6667, 0.4397], ["Si", 0.3333, 0.0, 0.4397], ["Si", 0.1667, 0.1667, 0.4397], ["Si", 0.3333, 0.5, 0.4397], ["Si", 0.5, 0.8333, 0.4397], ["Si", 0.5, 0.3333, 0.4397], ["Si", 0.6667, 0.6667, 0.4397], ["Si", 0.8333, 0.0, 0.4397], ["Si", 0.6667, 0.1667, 0.4397], ["Si", 0.8333, 0.5, 0.4397], ["Si", 0.0, 0.8333, 0.4397], ["Si", 0.0, 0.3333, 0.4397], ["C", 1.0, 0.5, 0.4259], ["C", 0.1667, 0.8333, 0.4259], ["C", 0.0, 0.0, 0.4259], ["C", 0.1667, 0.3333, 0.4259], ["C", 0.3333, 0.6667, 0.4259], ["C", 0.3333, 0.1667, 0.4259], ["C", 0.5, 0.5, 0.4259], ["C", 0.6667, 0.8333, 0.4259], ["C", 0.5, 1.0, 0.4259], ["C", 0.6667, 0.3333, 0.4259], ["C", 0.8333, 0.6667, 0.4259], ["C", 0.8333, 0.1667, 0.4259], ["Si", 1.0, 0.5, 0.3839], ["Si", 0.1667, 0.8333, 0.3839], ["Si", 0.0, 0.0, 0.3839], ["Si", 0.1667, 0.3333, 0.3839], ["Si", 0.3333, 0.6667, 0.3839], ["Si", 0.3333, 0.1667, 0.3839], ["Si", 0.5, 0.5, 0.3839], ["Si", 0.6667, 0.8333, 0.3839], ["Si", 0.5, 1.0, 0.3839], ["Si", 0.6667, 0.3333, 0.3839], ["Si", 0.8333, 0.6667, 0.3839], ["Si", 0.8333, 0.1667, 0.3839], ["C", 0.1667, 0.6667, 0.3699], ["C", 0.3333, 0.0, 0.3699], ["C", 0.1667, 0.1667, 0.3699], ["C", 0.3333, 0.5, 0.3699], ["C", 0.5, 0.8333, 0.3699], ["C", 0.5, 0.3333, 0.3699], ["C", 0.6667, 0.6667, 0.3699], ["C", 0.8333, 0.0, 0.3699], ["C", 0.6667, 0.1667, 0.3699], ["C", 0.8333, 0.5, 0.3699], ["C", 0.0, 0.8333, 0.3699], ["C", 0.0, 0.3333, 0.3699], ["H", 0.1667, 0.6667, 0.3462], ["H", 0.3333, 0.0, 0.3462], ["H", 0.1667, 0.1667, 0.3462], ["H", 0.3333, 0.5, 0.3462], ["H", 0.5, 0.8333, 0.3462], ["H", 0.5, 0.3333, 0.3462], ["H", 0.6667, 0.6667, 0.3462], ["H", 0.8333, 0.0, 0.3462], ["H", 0.6667, 0.1667, 0.3462], ["H", 0.8333, 0.5, 0.3462], ["H", 0.0, 0.8333, 0.3462], ["H", 0.0, 0.3333, 0.3462], ["Si", 0.0021, 0.5013, 0.9997], ["Si", 0.1593, 0.8338, 0.9988], ["Si", 0.9986, 0.0006, 0.999], ["Si", 0.1614, 0.3297, 0.0007], ["Si", 0.334, 0.6642, 0.0002], ["Si", 0.3332, 0.1656, 0.0001], ["Si", 0.4967, 0.498, 0.0004], ["Si", 0.6686, 0.832, 0.9983], ["Si", 0.4924, 0.9929, 0.9991], ["Si", 0.6648, 0.3325, 0.0008], ["Si", 0.8255, 0.6583, 0.0016], ["Si", 0.8249, 0.1653, 0.9984], ["C", 0.1672, 0.6691, 0.013], ["C", 0.3283, 0.997, 0.0134], ["C", 0.1649, 0.1648, 0.0139], ["C", 0.3293, 0.4959, 0.0138], ["C", 0.5007, 0.8312, 0.0132], ["C", 0.4986, 0.3327, 0.0141], ["C", 0.6627, 0.6644, 0.0145], ["C", 0.8326, 0.0016, 0.0122], ["C", 0.6601, 0.163, 0.0133], ["C", 0.8337, 0.4966, 0.0144], ["C", 0.9931, 0.8311, 0.0131], ["C", 0.9955, 0.3311, 0.0133], ["Si", 0.167, 0.6676, 0.0553], ["Si", 0.3323, 0.9992, 0.0553], ["Si", 0.1662, 0.166, 0.0557], ["Si", 0.3328, 0.4992, 0.0557], ["Si", 0.5005, 0.833, 0.0552], ["Si", 0.4997, 0.3331, 0.0558], ["Si", 0.6656, 0.6665, 0.0558], ["Si", 0.8332, 0.0004, 0.0549], ["Si", 0.6654, 0.1658, 0.0554], ["Si", 0.8336, 0.499, 0.056], ["Si", 0.9988, 0.8333, 0.0554], ["Si", 0.9988, 0.3327, 0.0554], ["C", 0.1667, 0.5, 0.0696], ["C", 0.3333, 0.8333, 0.0696], ["C", 0.1667, 1.0, 0.0696], ["C", 0.3333, 0.3333, 0.0696], ["C", 0.5, 0.6667, 0.0696], ["C", 0.5, 0.1667, 0.0696], ["C", 0.6667, 0.5, 0.0696], ["C", 0.8333, 0.8333, 0.0696], ["C", 0.6667, 1.0, 0.0696], ["C", 0.8333, 0.3333, 0.0696], ["C", 0.0, 0.6667, 0.0696], ["C", 0.0, 0.1667, 0.0696], ["Si", 0.1667, 0.5, 0.1115], ["Si", 0.3333, 0.8333, 0.1115], ["Si", 0.1667, 1.0, 0.1115], ["Si", 0.3333, 0.3333, 0.1115], ["Si", 0.5, 0.6667, 0.1115], ["Si", 0.5, 0.1667, 0.1115], ["Si", 0.6667, 0.5, 0.1115], ["Si", 0.8333, 0.8333, 0.1115], ["Si", 0.6667, 1.0, 0.1115], ["Si", 0.8333, 0.3333, 0.1115], ["Si", 0.0, 0.6667, 0.1115], ["Si", 0.0, 0.1667, 0.1115], ["C", 0.1667, 0.6667, 0.1255], ["C", 0.3333, 0.0, 0.1255], ["C", 0.1667, 0.1667, 0.1255], ["C", 0.3333, 0.5, 0.1255], ["C", 0.5, 0.8333, 0.1255], ["C", 0.5, 0.3333, 0.1255], ["C", 0.6667, 0.6667, 0.1255], ["C", 0.8333, 0.0, 0.1255], ["C", 0.6667, 0.1667, 0.1255], ["C", 0.8333, 0.5, 0.1255], ["C", 0.0, 0.8333, 0.1255], ["C", 0.0, 0.3333, 0.1255], ["Si", 0.1667, 0.6667, 0.1673], ["Si", 0.3333, 0.0, 0.1673], ["Si", 0.1667, 0.1667, 0.1673], ["Si", 0.3333, 0.5, 0.1673], ["Si", 0.5, 0.8333, 0.1673], ["Si", 0.5, 0.3333, 0.1673], ["Si", 0.6667, 0.6667, 0.1673], ["Si", 0.8333, 0.0, 0.1673], ["Si", 0.6667, 0.1667, 0.1673], ["Si", 0.8333, 0.5, 0.1673], ["Si", 0.0, 0.8333, 0.1673], ["Si", 0.0, 0.3333, 0.1673], ["C", 1.0, 0.5, 0.1811], ["C", 0.1667, 0.8333, 0.1811], ["C", 0.0, 0.0, 0.1811], ["C", 0.1667, 0.3333, 0.1811], ["C", 0.3333, 0.6667, 0.1811], ["C", 0.3333, 0.1667, 0.1811], ["C", 0.5, 0.5, 0.1811], ["C", 0.6667, 0.8333, 0.1811], ["C", 0.5, 1.0, 0.1811], ["C", 0.6667, 0.3333, 0.1811], ["C", 0.8333, 0.6667, 0.1811], ["C", 0.8333, 0.1667, 0.1811], ["Si", 1.0, 0.5, 0.2231], ["Si", 0.1667, 0.8333, 0.2231], ["Si", 0.0, 0.0, 0.2231], ["Si", 0.1667, 0.3333, 0.2231], ["Si", 0.3333, 0.6667, 0.2231], ["Si", 0.3333, 0.1667, 0.2231], ["Si", 0.5, 0.5, 0.2231], ["Si", 0.6667, 0.8333, 0.2231], ["Si", 0.5, 1.0, 0.2231], ["Si", 0.6667, 0.3333, 0.2231], ["Si", 0.8333, 0.6667, 0.2231], ["Si", 0.8333, 0.1667, 0.2231], ["C", 0.1667, 0.6667, 0.237], ["C", 0.3333, 0.0, 0.237], ["C", 0.1667, 0.1667, 0.237], ["C", 0.3333, 0.5, 0.237], ["C", 0.5, 0.8333, 0.237], ["C", 0.5, 0.3333, 0.237], ["C", 0.6667, 0.6667, 0.237], ["C", 0.8333, 0.0, 0.237], ["C", 0.6667, 0.1667, 0.237], ["C", 0.8333, 0.5, 0.237], ["C", 0.0, 0.8333, 0.237], ["C", 0.0, 0.3333, 0.237], ["H", 0.1667, 0.6667, 0.2607], ["H", 0.3333, 0.0, 0.2607], ["H", 0.1667, 0.1667, 0.2607], ["H", 0.3333, 0.5, 0.2607], ["H", 0.5, 0.8333, 0.2607], ["H", 0.5, 0.3333, 0.2607], ["H", 0.6667, 0.6667, 0.2607], ["H", 0.8333, 0.0, 0.2607], ["H", 0.6667, 0.1667, 0.2607], ["H", 0.8333, 0.5, 0.2607], ["H", 0.0, 0.8333, 0.2607], ["H", 0.0, 0.3333, 0.2607], ["O", 0.3898, 0.7617, 0.9093], ["O", 0.5453, 0.3333, 0.9122], ["O", 0.8149, 0.1738, 0.6439], ["Dy", 0.5162, 0.6836, 0.9313], ["O", 0.7183, 0.7349, 0.6868], ["O", 0.5468, 0.0522, 0.8858], ["O", 0.3274, 0.1707, 0.9638], ["Dy", 0.8009, 0.0961, 0.7361], ["O", 0.1163, 0.9428, 0.8032], ["O", 0.6193, 0.546, 0.8464], ["O", 0.7063, 0.3043, 0.8504], ["O", 0.7592, 0.1943, 0.7921], ["Dy", 0.0148, 0.9049, 0.7528], ["O", 0.1117, 0.4982, 0.8956], ["O", 0.1373, 0.8301, 0.9623], ["O", 0.6534, 0.8347, 0.7394], ["O", 0.8186, 0.6549, 0.6442], ["O", 0.9976, 0.5274, 0.6444], ["O", 0.5057, 0.5142, 0.6443], ["Dy", 0.6854, 0.653, 0.7971], ["O", 0.0182, 0.013, 0.9614], ["Dy", 0.5948, 0.1532, 0.9325], ["Al", 0.0585, 0.6185, 0.8807], ["O", 0.6943, 0.8786, 0.6437], ["O", 0.3818, 0.1582, 0.699], ["Dy", 0.7418, 0.4902, 0.8813], ["Al", 0.5819, 0.7525, 0.7061], ["O", 0.8001, 0.2742, 0.9044], ["O", 0.7192, 0.4544, 0.7972], ["Al", 0.7184, 0.1723, 0.8719], ["Al", 0.5301, 0.8265, 0.7655], ["O", 0.349, 0.6966, 0.7602], ["Dy", 0.8829, 0.4124, 0.8158], ["O", 0.696, 0.6175, 0.9162], ["Al", 0.6573, 0.5681, 0.6678], ["O", 0.6173, 0.7889, 0.8771], ["Dy", 0.2878, 0.4804, 0.676], ["O", 0.3431, 0.2857, 0.8571], ["Al", 0.1799, 0.1742, 0.9484], ["O", 0.9326, 0.049, 0.7661], ["O", 0.6247, 0.1504, 0.6873], ["Dy", 0.4112, 0.842, 0.8661], ["Dy", 0.0447, 0.8488, 0.8465], ["O", 0.4796, 0.9836, 0.9633], ["Dy", 0.4931, 0.3284, 0.8182], ["O", 0.9417, 0.5932, 0.7102], ["Dy", 0.185, 0.1301, 0.6753], ["O", 0.5699, 0.2659, 0.7502], ["O", 0.3692, 0.1797, 0.6437], ["Dy", 0.8022, 0.4702, 0.7488], ["O", 0.1119, 0.4778, 0.6965], ["O", 0.8103, 0.1755, 0.9621], ["O", 0.5612, 0.0042, 0.7565], ["Al", 0.8494, 0.91, 0.6723], ["O", 0.1676, 0.3045, 0.6443], ["O", 0.4158, 0.4988, 0.8947], ["O", 0.8057, 0.0753, 0.8577], ["Dy", 0.0214, 0.7375, 0.6739], ["Al", 0.5899, 0.1588, 0.7774], ["Al", 0.7986, 0.9045, 0.8671], ["O", 0.511, 0.8587, 0.6884], ["O", 0.839, 0.699, 0.7622], ["Al", 0.6427, 0.4835, 0.9454], ["O", 0.2474, 0.8056, 0.6953], ["O", 0.8098, 0.0337, 0.6907], ["O", 0.9531, 0.6244, 0.9099], ["O", 0.8424, 0.8562, 0.8317], ["Dy", 0.1988, 0.3933, 0.8651], ["O", 0.1486, 0.311, 0.9638], ["Dy", 0.8207, 0.0307, 0.8074], ["O", 0.4973, 0.9821, 0.6422], ["Al", 0.2747, 0.9396, 0.7934], ["O", 0.0071, 0.9222, 0.6976], ["O", 0.4704, 0.4593, 0.783], ["O", 0.9893, 0.9822, 0.6437], ["Dy", 0.2052, 0.7073, 0.9359], ["Al", 0.6624, 0.0231, 0.6661], ["Dy", 0.882, 0.3599, 0.6803], ["O", 0.2078, 0.2241, 0.9112], ["O", 0.1914, 0.8015, 0.8781], ["Al", 0.5158, 0.6103, 0.8642], ["O", 0.2393, 0.9127, 0.7542], ["Al", 0.533, 0.2454, 0.6724], ["O", 0.9355, 0.8957, 0.8869], ["Dy", 0.1473, 0.6231, 0.7313], ["O", 0.2041, 0.844, 0.642], ["O", 0.0816, 0.4014, 0.8278], ["Dy", 0.9196, 0.7961, 0.9321], ["Dy", 0.4382, 0.3704, 0.7305], ["O", 0.6136, 0.8321, 0.7991], ["O", 0.2822, 0.811, 0.8177], ["O", 0.4398, 0.1072, 0.8011], ["Dy", 0.983, 0.336, 0.9343], ["O", 0.6676, 0.3388, 0.6436], ["O", 0.9466, 0.5998, 0.85], ["Dy", 0.4192, 0.0015, 0.7199], ["O", 0.0204, 0.5073, 0.9632], ["O", 0.237, 0.2946, 0.7066], ["Al", 0.3845, 0.3161, 0.8958], ["O", 0.6816, 0.827, 0.9623], ["O", 0.61, 0.4227, 0.6927], ["Al", 0.3531, 0.8255, 0.6624], ["O", 0.8552, 0.3136, 0.7283], ["O", 0.4571, 0.5701, 0.7097], ["O", 0.3379, 0.6548, 0.964], ["O", 0.0294, 0.5407, 0.7757], ["O", 0.3319, 0.6701, 0.6433], ["O", 0.5025, 0.4992, 0.9635], ["Dy", 0.2421, 0.602, 0.8024], ["O", 0.8048, 0.6305, 0.9658], ["O", 0.6611, 0.3424, 0.9639], ["O", 0.3668, 0.6044, 0.845]]}, "definitions": "The barrier for holes is the channel's valence edge less the insulator's, and that for electrons is the insulator's conduction edge less the channel's. By our own rule, the glass's valence edge passes over one filled level for every 20 anions, which in oxides usually puts it 0.2 to 0.7 eV under the highest, and with nitrogen can put it further. Its conduction edge passes over up to as many empty levels that are spread over fewer than ten atoms.", "run_times": ["r²SCAN and HSE06 on the channel's crystal in our DFT code (8 atoms): 8 s on 16 vCPUs (Intel Xeon).", "melt, quench and vibrations of the glass with PET-MAD, 6 runs (105 atoms): 849 to 992 s each on 4 vCPUs (Intel Xeon).", "r²SCAN relaxation of the glass in our DFT code, 6 runs (105 atoms): 105 to 225 s each on 16 vCPUs (AMD EPYC).", "levels of the glass in our DFT code, once with HSE06 and twice with dielectric-dependent PBE0, 6 runs (105 atoms): 198 to 584 s each on 16 vCPUs (AMD EPYC, Intel Xeon).", "melt and quench of the insulator on the channel with PET-MAD, 10 runs (280 atoms): 1,098 to 1,620 s each on 16 vCPUs (AMD EPYC).", "r²SCAN relaxation of the stack in our DFT code, 10 runs (376 atoms): 215 to 518 s each on 16 vCPUs (Intel Xeon)."]}